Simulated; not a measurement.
{"material": "amorphous Fe₇₂Zr₁₃P₉Co₆", "nominal_atomic_percent": {"Co": 6.0, "Fe": 72.0, "P": 9.0, "Zr": 13.0}, "how_its_cells_were_made": "The learned potential PET-OMat-S 1.0 cooled 4 melts of about 100 atoms (starting temperature 1900 to 2000 K) at 21 to 22 K/ps, with its pressure corrected to DFT's, to 45% of their starting temperature, and then to 300 K in a few ps. VASP, in r²SCAN at one k-point, with collinear spin from a ferromagnetic start, then relaxed each glass's atoms and volume at 0 K. So fast a quench leaves more disorder than a real glass has, and the composition may really crystallise or unmix.", "cell": "Number 3 of 4. One cell's values scatter about the glass's.", "atoms_in_the_cell": {"Co": 6, "Fe": 71, "P": 8, "Zr": 13}, "structure": {"method": "A learned potential's quench, relaxed in r²SCAN by VASP.", "cubic_cell_side_angstrom": 10.929, "positions_angstrom": {"Co": [[8.11, 6.24, 6.56], [7.24, 4.08, 6.76], [1.21, 5.73, 5.4], [8.47, 8.86, 3.5], [10.62, 8.94, 8.36], [7.03, 7.6, 5.02]], "Fe": [[0.91, 4.0, 10.2], [2.93, 1.99, 0.85], [3.36, 9.99, 5.21], [10.4, 10.13, 1.72], [9.81, 8.03, 10.74], [5.16, 5.58, 0.22], [4.84, 10.85, 6.9], [7.6, 6.8, 10.6], [7.42, 2.09, 0.99], [1.32, 8.21, 0.55], [3.78, 2.95, 3.06], [3.78, 8.58, 0.4], [0.15, 2.0, 6.13], [6.61, 0.15, 8.49], [2.88, 4.4, 1.04], [9.64, 1.58, 1.87], [5.36, 0.69, 4.64], [8.79, 3.86, 2.02], [0.43, 1.37, 0.11], [9.67, 5.47, 0.32], [8.63, 1.43, 7.95], [9.71, 0.63, 4.17], [10.31, 5.38, 3.02], [4.56, 5.21, 2.79], [3.07, 6.8, 1.85], [2.01, 4.9, 3.2], [6.26, 10.87, 0.44], [10.19, 10.77, 6.54], [10.19, 4.45, 5.86], [6.23, 1.86, 6.7], [6.78, 5.65, 8.66], [0.89, 5.98, 1.07], [7.84, 10.92, 2.4], [6.0, 5.48, 4.82], [9.68, 6.86, 4.72], [3.78, 8.67, 7.33], [10.84, 2.07, 8.64], [2.16, 8.52, 9.16], [0.3, 3.62, 1.5], [8.62, 2.38, 5.82], [5.58, 1.37, 2.35], [6.96, 9.01, 9.81], [8.16, 4.52, 4.42], [9.43, 2.9, 10.67], [5.33, 6.48, 6.94], [1.02, 7.11, 3.48], [10.68, 6.49, 7.19], [7.42, 4.44, 0.13], [5.67, 3.14, 4.74], [10.56, 9.35, 4.18], [9.2, 8.48, 6.29], [6.47, 3.9, 2.58], [4.82, 3.99, 7.11], [7.93, 8.91, 1.16], [2.08, 10.57, 0.35], [4.84, 7.62, 9.31], [3.67, 3.56, 9.82], [10.16, 3.1, 3.88], [0.41, 6.48, 9.47], [5.12, 3.2, 0.77], [6.59, 8.51, 7.5], [1.27, 0.06, 5.07], [3.24, 1.86, 5.65], [7.72, 2.08, 3.59], [8.76, 7.37, 8.57], [4.08, 1.89, 8.03], [2.73, 6.24, 10.21], [2.79, 6.49, 7.53], [3.55, 4.45, 5.19], [10.08, 7.69, 2.16], [3.45, 0.6, 3.42]], "P": [[4.45, 5.38, 8.86], [4.07, 10.76, 1.37], [0.3, 9.9, 10.21], [5.34, 8.97, 5.61], [1.46, 3.44, 4.97], [8.51, 9.83, 8.01], [2.19, 1.91, 9.55], [5.85, 7.8, 0.74]], "Zr": [[9.34, 4.48, 8.53], [3.64, 7.05, 4.72], [1.18, 1.54, 2.93], [5.58, 9.24, 2.96], [2.17, 9.3, 2.85], [7.57, 10.53, 5.53], [1.17, 8.4, 6.15], [8.86, 0.15, 10.37], [6.49, 2.73, 9.28], [1.79, 0.1, 7.73], [4.22, 10.66, 9.62], [1.81, 3.96, 7.6], [7.51, 6.4, 2.44]]}}, "density": {"method": "The volume that VASP's r²SCAN gave after the learned potential's quench.", "known_error": "Against 31 measured amorphous metals it was 3% high on average, and its root-mean-square error in a change was 9%.", "g_per_cm3": 7.32}}